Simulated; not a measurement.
{"formula": "Sr3CaHf4O12", "space_group": "Pm", "property": "point defect", "of": {"defect": "Sr vacancy", "site": ["Sr", "1b", 0.4981, 0.5, 0.4436]}, "method": {"name": "r²SCAN supercell at one k-point, searched from several starting structures in PBEsol, corrected for its size, and set against HSE06's band edges", "program": "VASP 6.6.1, with our DFT code for the band edges and the permittivity, and pydefect 0.10.1 for the correction", "known_error": "This sort of defect wasn't checked systematically, but donors' levels deeper than 0.1 eV were 0.4 eV from measured ones on average, and anion vacancies' 0.6 eV, and localised holes were up to 0.8 eV too deep; formation energies were 0.5 eV off for Schottky and Frenkel pairs, nearly all in halides, and a like calculation of neutral oxygen vacancies was 0.8 eV off."}, "notes": ["At a charge of 0 or above, the vacancy's holes can bond the anions around it in many ways. So further starting structures brought those anions together, or moved one towards the empty site. The most promising new structures, if any, were also relaxed in r²SCAN, and count where it finds them clearly lower. A still lower one isn't ruled out.", "The remaining notes are on the crystal's structure and ground state.", "The gap in r²SCAN is typically 20 to 30% too narrow, by our tests."], "caution": "Some of these results are doubtful; see the notes after them.", "values": {"host_band_gap_eV": 5.91, "stable_charges": null, "transition_levels": [{"charges": "+2/+1", "above_valence_band_eV": 0.3, "below_conduction_band_eV": 5.61}, {"charges": "+1/0", "above_valence_band_eV": null, "below_conduction_band_eV": null}, {"charges": "0/-1", "above_valence_band_eV": null, "below_conduction_band_eV": null}, {"charges": "-1/-2", "above_valence_band_eV": 1.19, "below_conduction_band_eV": 4.72, "kind": "hole localised at the defect"}], "formation_energy_with_fermi_level_at_valence_band_top_eV": {"+2": 3.24, "+1": 3.54, "0": null, "-1": 4.89, "-2": 6.08}, "formation_energy_with_fermi_level_in_mid_gap_eV": 0.17, "growth_for_these_energies": {"favours_the_defect": "most", "chemical_potentials_from_elements_at_0_K_eV": {"Sr": -5.75}, "in_equilibrium_with": ["the phases into which the crystal would decompose, in its place", "O₂ gas at 1000 K and 1 bar", "solid SrHfO₃ from the Materials Project", "solid HfO₂ from the Materials Project"]}, "opposite_growth": {"chemical_potentials_from_elements_at_0_K_eV": {"Sr": -0.53}, "in_equilibrium_with": ["the phases into which the crystal would decompose, in its place", "solid CaHfO₃ from the Materials Project", "solid SrHfO₃ from the Materials Project", "solid CaO from the Materials Project", "solid Hf₆O (structure by analogy)"], "adds_to_formation_energy_eV": 5.23}, "unpaired_electrons": {"+2": 0, "+1": 1, "0": 0, "-1": 1, "-2": 0}, "capture_of_a_carrier": {"charge_before": -1, "captures": "electron", "zero_phonon_line_eV": 4.72, "relaxation_energy_eV": 1.22, "mean_phonon_energy_meV": 50, "huang_rhys_factor": 24.3, "classical_barrier_to_nonradiative_capture_eV": 2.5, "emission_peak_if_radiative_eV": 3.5, "emission_width_at_300_K_eV": 0.67}}, "structure": {"cell": {"a": 5.718, "b": 8.121, "c": 5.782, "beta": 90.16}, "sites": [["Sr", "1a", 0, 0, 0], ["Sr", "1a", 0.4846, 0, 0.507], ["Sr", "1b", 0.4981, 0.5, 0.4436], ["Ca", "1b", 0.9856, 0.5, 0.9306], ["Hf", "2c", 0.4928, 0.2525, 0.9738], ["Hf", "2c", 0.9938, 0.2519, 0.4712], ["O", "1a", 0.5635, 0, 0.9655], ["O", "1a", 0.9202, 0, 0.4485], ["O", "1b", 0.0655, 0.5, 0.5124], ["O", "1b", 0.3994, 0.5, 0.9856], ["O", "2c", 0.2092, 0.2093, 0.757], ["O", "2c", 0.2846, 0.2158, 0.2631], ["O", "2c", 0.7085, 0.2872, 0.6882], ["O", "2c", 0.7877, 0.3009, 0.1794]], "relaxed_in": "r²SCAN", "starting_structure": "a calculated one from the Materials Project"}, "ground_state": {"method": "r²SCAN", "program": "our DFT code", "energy_above_hull_meV_per_atom": 8, "magnetic_order": "none"}, "notes_on_the_results": {"notes": ["Charges from +2 to −2 were calculated, in a supercell of 80 atoms whose images lie 11.4 Å apart. There, at one mean-value k-point, away from Γ, VASP relaxed 47 defect structures with PBEsol, and then, with r²SCAN, the best at each charge that the defect held. A relaxation stops, often at its first step in the second functional, once it is predicted to gain under 4 meV more in the first or 8 meV in the second, and that gain is counted. One that runs out of steps may have up to 50 meV left. The size correction (after Kumagai and Oba) uses a static permittivity of 26 to 33 by axis. Of three sites it is on the one that is lowest at a charge of −2, by 0.02 and 0.02 eV in PBEsol. Its other charges were started only there, and on another site its levels may differ.", "Aligned by the mean electrostatic potential, HSE06's valence-band top lies 0.75 eV below r²SCAN's, and its conduction-band bottom 0.29 eV above r²SCAN's, whose gap is 4.87 eV with the supercell's settings. These values leave out spin–orbit coupling, which narrows the ground state's gap by 0.09 eV. Unless it is said below, a deep level stays put while those edges move, so its depth changes by that edge's shift.", "The charges' crossing (+1/−2) lies 0.85 eV above the valence-band top. At the level (−1/−2) the hole is localised on a single O (one with 1 Ca, 2 Hf and 1 Sr neighbours). Its energy is taken from the orbital that it empties, in the distorted cell with that orbital filled, since r²SCAN would spread it out, and moves with the valence-band top from r²SCAN to HSE06.", "At a charge of −2, its 8 nearest O (at first 2.51 to 2.81 Å away) move about 0.15 Å outwards. At a charge of +1, with one unpaired electron and 79% of the atoms' spin on two O, one O atom nearby moves 1.4 Å, and then has 1 O at 1.37 Å. At a charge of +2, one O atom nearby moves 2.1 Å, and then has 1 O at 1.51 Å, while one other O atom moves 1.5 Å, and 4 atoms have between them formed 2 O–O bonds of 1.52 Å. At a charge of −1 the defect has the localised hole. 71% of its orbital is on one O, with 14% in all on two more O nearby. The first O's 2 bonds to Hf, of 2.02 Å, lengthen by 0.14 Å, its bond to Ca, of 2.42 Å, lengthens by 0.02 Å, and its bond to Sr, of 3.02 Å, lengthens by 0.17 Å.", "At a charge of 0 it or the atoms near it can rearrange, but the best such structure that was found misses being stable by 0.30 eV where it comes nearest: one O atom nearby moves 2.1 Å, and then has 1 O at 1.51 Å.", "These energies put the crystal 8 meV per atom above its competing phases of other formulas, which is within the functional's error, so it is taken as level with them, which narrows the chemical potentials' range or fixes them.", "At a charge of −1 the defect can capture an electron from the conduction-band bottom, which frees 4.72 eV. The atoms then move, by 3.0 amu^½ Å in mass-weighted distance, and give 1.22 eV to phonons, so the emission peaks at 3.50 eV. Of that relaxation, 0.38 eV is the correction for the cell's size, mostly for the ions' polarisation beyond it. The motion and its forces are only those within the cell. By the forces that set off that motion, the phonons' mean energy is 50 meV, and so the Huang–Rhys factor is 24. That makes the band 0.58 eV wide at half its height in the cold, and 0.67 eV at 300 K. The two states' parabolas cross 2.5 eV up, which is the classical barrier to capture without light. Any error in HSE06's gap passes into these energies. Stiff modes rule the phonons' mean energy, so the Huang–Rhys factor is a lower bound. In our tests in GaN, this method's emission peaks were 0.15 to 0.9 eV too low.", "The closed shell at a charge of 0 came out unstable beside a stable open one, from whose structure it wasn't started. So a lower form or spin of it may have been missed, and its energy and levels aren't settled. With the Fermi level at the valence-band top, Ca on Sr's site and a distant vacancy of Ca together cost 1.3 eV less, so there this vacancy may turn into such a pair. By this method a hole also traps itself in the perfect crystal, by 0.63 eV, so no more than the rest of its depth binds it to the defect.", "These numbers aren't settled, and are only for information. The charges that came out stable are +2, +1, −1 and −2. With the Fermi level at the valence-band top, the formation energy came out at 4.51 eV at a charge of 0. Counted from the valence-band top, the runs put the level (+1/−1) at 0.68 eV.", "O₂ is taken as no richer than at 1000 K and 1 bar, and all else is at 0 K. With the Fermi level less than 2.87 eV below the conduction-band bottom its energy is below zero, so it would form until it had pushed the Fermi level back.", "The level (+2/+1) lies inside r²SCAN's own valence band, and would leave the gap if it moved with that edge to HSE06's. By this method, the last hole at a charge of +2 is bound hardly more deeply, if at all, than one that traps itself in the perfect crystal, which gains 0.63 eV with its self-interaction avoided. So it may belong or pass to the host, and that charge may not be stable. Only the nearest neighbours are listed, so longer bonds may be left out. HSE06 often makes so wide a gap too narrow, by a few tenths of an eV or, in the widest, by over 2 eV, so levels may lie further from one edge or both than is given, and one just inside the true gap may be missed. The edges' error also passes into the formation energies of charged states, and of those with a shallow or localised carrier."]}, "run_times": {"this_property": ["Our DFT code, r²SCAN single point (20 atoms, 36 k-points): 29 s on 4 vCPUs (Intel Xeon).", "Our DFT code, HSE06 single point with band energies (20 atoms, 24 k-points, bands at 1 k-point): 89 s on 16 vCPUs (Intel Xeon).", "Our DFT code, r²SCAN single point with band energies (20 atoms, 64 k-points, bands at 4 k-points): 43 s on 4 vCPUs (Intel Xeon).", "Our DFT code, r²SCAN DFPT Γ-point phonons, permittivity and Born charges with their ground state (20 atoms, 36 k-points, further k-points of its own for the field's response): 1.8 min on 16 vCPUs (Intel Xeon).", "pydefect, finite-size charge corrections, 46 runs: 1 to 3 s each on 4 vCPUs (AMD EPYC), summing to 1.8 min.", "Its runs, timed or not, include those on the perfect crystal, and any on an element, but not those behind its hull of competing phases."]}}